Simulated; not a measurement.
{"formula": "FeCoAl2", "space_group": "I4/mmm", "property": "relaxed structure and formation energy", "method": {"name": "r²SCAN", "program": "dft", "known_error": "On magnetic metals in our tests, it missed measured formation enthalpies by 0.08 eV per atom and volumes by 2% on average. Its competing phases and elements may have used one too. Put on one zero, their energies agreed within 0.13 meV per atom in nine of ten, but about one magnetic run in fifty ended in another state."}, "notes": ["A learned potential took the relaxation's first steps, and DFT finished it. No distortion of lower symmetry was looked for, except any that an order of spins or orbitals brings, so the crystal may be unstable against one.", "The hull is built from a list of measured and predicted phases of these elements, in the same method. Most of those were relaxed by a learned potential and then loosely by DFT, which in a few left the potential's cell as it was.", "In our tests the cohesive energies of 22 transition metals missed by 0.4 eV per atom on average, and a compound carries its elements' errors in proportion.", "The states at the Fermi level are averaged over about 0.1 eV.", "The formation energy is relative to ferromagnetic bcc Fe, ferromagnetic fcc Co (lower in r²SCAN than its usual form) and fcc Al.", "r²SCAN puts the magnetic metals Cr, Fe and Co too low in energy beside many of their compounds, so one that has been made can seem unstable, most of all where that element is among its competing phases. In our tests, the formation energies of CoSb, Co₂P, Zr₂Co, HfCo₂, FeGe, FeSi and Cr₃Si lay about 0.1 to 0.2 eV per atom above measured ones, but those of Pt's alloys with Cr or Fe (CrPt₃, FePt, FePt₃ and Fe₃Pt) lay about as far below.", "r²SCAN can give a metal moments that are too large, or that the real one lacks, and can choose the wrong order."], "caution": "Some of these results are doubtful; see the notes after them.", "values": {"formation_energy_eV_per_atom": -0.366, "energy_above_hull_meV_per_atom": 25, "cohesive_energy_eV_per_atom": 4.51, "band_gap_eV": 0.0, "states_at_fermi_level_per_eV_per_atom": 0.22, "unenhanced_sommerfeld_coefficient_mJ_per_K2_per_mol_of_atoms": 0.51, "density_g_per_cm3": 5.88, "volume_Å3_per_atom": 11.91, "magnetic_order": "antiferromagnetic", "kind_of_order_is_decided_in_this_method": true, "net_moment_μB_per_formula_unit": 0.0, "dimensions_of_bonding": 3, "is_polar": false, "nearest_neighbours_Å": {"Co–Al": 2.5, "Fe–Al": 2.5}, "neighbours": {"Fe": "8 Al at 2.50 Å and 4 Co at 2.77 Å", "Co": "8 Al at 2.50 Å and 4 Fe at 2.77 Å", "Al": "4 Fe at 2.50 Å, 4 Co at 2.50 Å and 4 Al at 2.77 Å"}, "shortest_distances_of_other_pairs_Å": {"Fe–Fe": 3.92, "Co–Co": 3.92}, "lowest_mixture_of_other_formulas": [{"formula": "CoAl", "space_group": "Pm-3m", "share_of_atoms": 0.5, "formation_energy_eV_per_atom": -0.537, "structure_is_from": "the Materials Project"}, {"formula": "Fe3Al4", "space_group": "C2/m", "share_of_atoms": 0.35, "formation_energy_eV_per_atom": -0.251, "structure_is_by_analogy": true}, {"formula": "Fe2Al", "space_group": "P-3m1", "share_of_atoms": 0.15, "formation_energy_eV_per_atom": -0.227, "structure_is_from": "Alexandria"}], "energy_above_that_mixture_meV_per_atom": 25}, "structure": {"cell": {"a": 3.921, "c": 6.2}, "sites": [["Fe", "2a", 0, 0, 0], ["Co", "2b", 0, 0, 0.5], ["Al", "4d", 0, 0.5, 0.25]], "relaxed_in": "r²SCAN", "before_relaxation": {"source": "a calculated one from the Open Quantum Materials Database", "space_group": "Fm-3m", "cell": {"a": 5.707}, "sites": [["Fe", "4a", 0, 0, 0], ["Co", "4b", 0.5, 0.5, 0.5], ["Al", "8c", 0.25, 0.25, 0.25]]}}, "notes_on_the_results": {"notes": ["The crystal's relaxation began in space group Fm-3m with 4 atoms in the primitive cell, and didn't keep that symmetry.", "Another structure of this formula, one built by analogy with a form of CoNiAl₂, in space group P4/mmm, lies 10 meV per atom below the crystal. That structure has a formation energy of −0.376 eV per atom and 11.9 Å³ per atom, and is listed with 4 atoms in its primitive cell. On its own mesh of k-points, that structure's gap is zero in r²SCAN.", "Against the structure on which the magnetic orders were first compared, the lowest one's relaxation strains the crystal by up to 8.7%.", "Its electrons could fill whole bands, but these overlap the next by at least 1.01 eV."]}, "run_times": {"relaxation_and_ground_state": ["The learned potential PET-OMat, first guess at the structure, which DFT may not use (4 atoms): 10 s on 4 vCPUs (AMD EPYC).", "r²SCAN single point, 7 runs (spin-polarised): from 7 s (4 atoms, 1,024 k-points, light settings) to 5.4 min (16 atoms, 256 k-points, light settings) on 4 vCPUs (AMD EPYC), summing to 12 min.", "r²SCAN relaxation, 2 runs (4 atoms, 9×9×9 k-mesh, spin-polarised, 5 steps): 8 s each on 4 vCPUs (AMD EPYC).", "r²SCAN relaxation, 4 runs (spin-polarised): from 6 s (8 atoms, 384 k-points, 3 steps) to 10 s (4 atoms, 18×18×18 k-mesh, 5 steps) on 16 vCPUs (AMD EPYC), summing to 31 s.", "r²SCAN single point, 10 runs: from 4 s (4 atoms, 1,024 k-points, light settings) to 18 s (8 atoms, 512 k-points, spin-polarised, light settings) on 4 vCPUs (AMD EPYC), summing to 96 s.", "r²SCAN single point (8 atoms, 2,916 k-points, spin-polarised): 17 s on 16 vCPUs (AMD EPYC).", "r²SCAN single point with band energies (8 atoms, 968 k-points, bands at 209 k-points, spin-polarised): 12 s on 16 vCPUs (AMD EPYC).", "Together these used 72 vCPU-minutes."]}}